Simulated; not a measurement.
{"formula": "Ag9Au4Zn11", "space_group": "Cmmm", "property": "Bader charges", "method": {"name": "r²SCAN, with Bader's analysis of the density", "program": "our DFT code", "known_error": "In our tests on over 100 crystals, our DFT code's and VASP's mean charges of an element differed by 0.01 e in the median, and by about 0.3 e at most, in perchlorates, where our DFT code's match a calculation with all the electrons."}, "notes": ["Sites are numbered by element in the order of the structure's list, and are given only where an element's atoms differ by 0.05 e or more.", "A Bader charge is not an oxidation state: in a salt it's usually smaller, and in an alloy it also counts how the atoms share the space.", "Our own script averages the atoms' charges, and gives any maximum of the density on a bond between two like atoms of a non-metal or metalloid to those atoms.", "Electrons between the atoms, as in an electride, count as an atom's unless the density has a maximum there.", "The values leave out spin–orbit coupling."], "values": {"mean_charges_e": {"Ag": -0.18, "Au": -0.65, "Zn": 0.38}, "charges_of_unlike_sites_e": {"Ag1": 0.12, "Ag2": -0.2, "Ag3": -0.23, "Zn1": 0.26, "Zn2": 0.49, "Zn3": 0.48, "Zn4": 0.29, "Zn5": 0.35}, "mean_basin_volumes_Å3": {"Ag": 17.8, "Au": 20.1, "Zn": 12.9}}, "structure": {"cell": {"a": 14.007, "b": 18.658, "c": 2.929}, "sites": [["Ag", "2a", 0, 0, 0], ["Ag", "8p", 0.1032, 0.2514, 0], ["Ag", "8p", 0.1342, 0.4202, 0], ["Au", "8p", 0.1483, 0.099, 0], ["Zn", "2c", 0.5, 0, 0.5], ["Zn", "4h", 0.2346, 0, 0.5], ["Zn", "4j", 0, 0.1444, 0.5], ["Zn", "4j", 0, 0.3486, 0.5], ["Zn", "8q", 0.2394, 0.3186, 0.5]], "relaxed_in": "r²SCAN", "starting_structure": "a calculated one from the Alexandria database"}, "ground_state": {"method": "r²SCAN", "program": "our DFT code", "energy_above_hull_meV_per_atom": 33, "magnetic_order": "none"}, "run_times": {"this_property": ["Our DFT code, r²SCAN single point with Bader charges (24 atoms, 264 k-points): 24 s on 16 vCPUs (AMD EPYC)."]}}